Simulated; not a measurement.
{"formula": "Ti3TaGa2C2", "space_group": "P3m1", "property": "relaxed structure and formation energy", "method": {"name": "r²SCAN", "program": "dft", "known_error": "On alloys and other crystals with few anions or none in our tests, it missed measured formation enthalpies by 0.05 eV per atom and volumes by 1.5% on average. Its competing phases and elements may have used any of our builds. Put on one zero, their energies agreed within 0.13 meV per atom in nine of ten, but about one magnetic run in fifty ended in another state."}, "notes": ["A learned potential took the relaxation's first steps, and DFT finished it. No distortion of lower symmetry was looked for, except any that an order of spins or orbitals brings, so the crystal may be unstable against one.", "The values with spin–orbit coupling rest on a further run, with no atom moved. All the others leave it out.", "The hull is built from a list of measured and predicted phases of these elements, in the same method. Most of those were relaxed by a learned potential and then loosely by DFT, which in a few left the potential's cell as it was.", "In our tests the cohesive energies of 22 transition metals missed by 0.4 eV per atom on average, and a compound carries its elements' errors in proportion.", "The states at the Fermi level are averaged over about 0.1 eV.", "A label such as Ti1 counts that element's sites, in the structure's order.", "The formation energy is relative to ω-Ti (lower in r²SCAN than its usual form), bcc Ta, α-Ga and graphite."], "values": {"formation_energy_eV_per_atom": -0.808, "energy_above_hull_meV_per_atom": 8, "cohesive_energy_eV_per_atom": 6.17, "band_gap_eV": 0.0, "states_at_fermi_level_per_eV_per_atom": 0.37, "unenhanced_sommerfeld_coefficient_mJ_per_K2_per_mol_of_atoms": 0.87, "density_g_per_cm3": 7.39, "volume_Å3_per_atom": 13.71, "magnetic_order": "none", "formation_energy_with_spin_orbit_eV_per_atom": -0.809, "band_gap_with_spin_orbit_eV": 0.0, "states_at_fermi_level_with_spin_orbit_per_eV_per_atom": 0.35, "dimensions_of_bonding": 3, "is_polar": true, "nearest_neighbours_Å": {"Ti–C": 2.1, "Ta–C": 2.18, "Ti–Ga": 2.79}, "neighbours": {"Ti1": "3 C at 2.10 Å, 3 Ga at 2.82 Å, 3 Ta at 2.98 Å and 6 Ti at 3.07 Å", "Ti2 and Ti3": "3 C at 2.11 Å, 3 Ga at 2.79 to 2.81 Å and 9 Ti at 2.90 to 3.07 Å", "Ta": "3 C at 2.18 Å, 3 Ga at 2.84 Å, 3 Ti at 2.98 Å and 6 Ta at 3.07 Å", "Ga1": "3 Ti at 2.79 Å, 3 Ta at 2.84 Å and 6 Ga at 3.07 Å [anticuboctahedron]", "Ga2": "6 Ti (3 at 2.81 and 3 at 2.82 Å) and 6 Ga at 3.07 Å [anticuboctahedron]", "C1": "6 Ti at 2.11 Å [CTi₆ octahedron, angles 87 to 93°]", "C2": "3 Ti at 2.10 Å and 3 Ta at 2.18 Å [CTi₃Ta₃ octahedron]"}, "lowest_mixture_of_other_formulas": [{"formula": "Ti4Ta2Ga3C3", "space_group": "C2/c", "share_of_atoms": 0.75, "formation_energy_eV_per_atom": -0.799, "structure_is_from": "OQMD"}, {"formula": "Ti2GaC", "space_group": "P6_3/mmc", "share_of_atoms": 0.25, "formation_energy_eV_per_atom": -0.852, "structure_is_from": "the Materials Project"}], "energy_above_that_mixture_meV_per_atom": 4}, "structure": {"cell": {"a": 3.07, "c": 13.438}, "sites": [["Ti", "1a", 0, 0, 0], ["Ti", "1a", 0, 0, 0.3256], ["Ti", "1b", "1/3", "2/3", 0.4962], ["Ta", "1b", "1/3", "2/3", 0.8216], ["Ga", "1a", 0, 0, 0.6569], ["Ga", "1b", "1/3", "2/3", 0.1631], ["C", "1c", "2/3", "1/3", 0.4107], ["C", "1c", "2/3", "1/3", 0.9158]], "relaxed_in": "r²SCAN", "before_relaxation": {"source": "a calculated one from the Open Quantum Materials Database", "space_group": "P3m1", "cell": {"a": 3.084, "c": 13.518}, "sites": [["Ti", "1a", 0, 0, 0], ["Ti", "1a", 0, 0, 0.3267], ["Ti", "1b", "1/3", "2/3", 0.4966], ["Ta", "1b", "1/3", "2/3", 0.8226], ["Ga", "1a", 0, 0, 0.657], ["Ga", "1b", "1/3", "2/3", 0.1631], ["C", "1c", "2/3", "1/3", 0.4116], ["C", "1c", "2/3", "1/3", 0.9155]]}}, "notes_on_the_results": {"notes": ["Through its 3 C, Ti1 shares edges with 3 Ta, and corners with 6 Ti (Ti–C–Ti 94°) and 3 Ta. Through their 3 C, Ti2 and Ti3 each share edges with 3 Ti, and corners with 9 Ti (Ti–C–Ti 93 to 180°). Through its 3 C, Ta shares edges with 3 Ti, and corners with 3 Ti and 6 Ta (Ta–C–Ta 90°). That count leaves out Ga.", "The crystal lies 8 meV per atom above another structure of this formula, one from our own calculations in space group Pmc2_1. That structure has a formation energy of −0.816 eV per atom and 13.7 Å³ per atom, and is listed with 16 atoms in its primitive cell. On its own mesh of k-points, that structure's gap is zero in r²SCAN.", "No lower state came from starting with parallel spins."]}, "run_times": {"relaxation_and_ground_state": ["The learned potential PET-MAD, first guess at the structure, which DFT may not use (8 atoms): 12 s on 4 vCPUs (AMD EPYC).", "r²SCAN single point, 5 runs (8 atoms): from 9 s (288 k-points, light settings) to 20 s (972 k-points) on 4 vCPUs (AMD EPYC), summing to 68 s.", "r²SCAN relaxation, 2 runs (8 atoms): 9 s (432 k-points, 5 steps) and 14 s (972 k-points, 4 steps) on 16 vCPUs (AMD EPYC).", "r²SCAN single point with band energies (8 atoms, 441 k-points, bands at 192 k-points): 25 s on 4 vCPUs (AMD EPYC).", "r²SCAN single point with density of states (8 atoms, 225 k-points, 1,800-point k-mesh for the density of states): 22 s on 4 vCPUs (AMD EPYC).", "r²SCAN+SOC single point with density of states (8 atoms, 225 k-points, 1,800-point k-mesh for the density of states): 18 s on 16 vCPUs (AMD EPYC).", "Together these used 19 vCPU-minutes."]}}